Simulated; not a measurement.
{"formula": "CsMn4O8", "space_group": "C2/m", "property": "magnetic ground state among collinear orders", "method": {"name": "r²SCAN+U (U = 1.7 eV on Mn)", "program": "dft", "known_error": "On oxides and halides with a U in our tests, it told rightly whether a magnet has a net moment or is an antiferromagnet in 158 of 184, missed measured ordered moments by 0.3 μB on average, and gave an order to 10 of 11 that really have none. Its competing phases and elements may have used any of our builds. Put on one zero, their energies agreed within 0.13 meV per atom in nine of ten, but about one magnetic run in fifty ended in another state."}, "notes": ["The moments are spins alone, and a site's is that within a sphere whose radius is about 0.4 of its atom's shortest bond.", "A label such as Mn1 counts that element's sites, in the structure's order.", "In our tests on oxides, the gap in r²SCAN with a U missed measured ones by 0.5 eV on average, and was about as often too wide as too narrow."], "caution": "Some of these results are doubtful; see the notes after them.", "structure": {"cell": {"a": 10.14, "b": 5.711, "c": 7.946, "beta": 113.66}, "sites": [["Cs", "2a", 0, 0, 0], ["Mn", "2c", 0, 0, 0.5], ["Mn", "2d", 0, 0.5, 0.5], ["Mn", "4f", 0.25, 0.25, 0.5], ["O", "4i", 0.2074, 0, 0.6344], ["O", "4i", 0.2725, 0, 0.36], ["O", "8j", 0.0441, 0.2463, 0.3692]], "relaxed_in": "r²SCAN+U (U = 1.7 eV on Mn)", "starting_structure": "a calculated one, made by putting other elements into a structure from the Materials Project or the Crystallography Open Database and relaxing it with the learned potential PET-OMat"}, "values": {"magnetic_order": "ferrimagnetic", "kind_of_order_is_decided_in_this_method": false, "net_moment_μB_per_formula_unit": 5.0, "magnetisation_T": 0.28, "site_moments_μB": {"Mn1": 2.63, "Mn2": -3.31, "Mn3": 2.63, "O1": -0.06, "O2": -0.04}, "list_of_orders": [{"order": "spins opposed in all of the Mn1–Mn2 pairs at 2.86 Å, none of the Mn1–Mn3 pairs at 2.92 Å and all at 7.44 Å", "energy_meV_per_magnetic_atom": -3.3}, {"order": "the ground state's order (spins opposed in all of the Mn1–Mn2 pairs at 2.86 Å, none of the Mn1–Mn3 pairs at 2.92 Å and none at 7.44 Å)", "energy_meV_per_magnetic_atom": -3.3}, {"order": "spins opposed in all of the Mn1–Mn2 pairs at 2.86 Å, half of the Mn1–Mn3 pairs at 2.92 Å and half at 7.44 Å", "energy_meV_per_magnetic_atom": -1.1}, {"order": "parallel spins", "energy_meV_per_magnetic_atom": 0}]}, "ground_state": {"method": "r²SCAN+U", "program": "dft", "energy_above_hull_meV_per_atom": 15}, "notes_on_the_results": {"notes": ["By their coarse meshes of k-points, the list's energies can be several meV off.", "The magnetic order is undecided, since the lowest states are too close to rank with confidence. One of them has opposed spins and no net moment, and the values are for another. Spins are opposed in all of the Mn1–Mn2 pairs at 2.86 Å and in none of the Mn3–Mn3 pairs at 2.86 Å.", "This is the lowest state found from 19 collinear starts. The list's distances and energies, per Mn, are from rougher runs with fewer k-points, on the structure relaxed from parallel spins. With the two compared states relaxed and with the full k-points, this state lies 5.3 meV per Mn below parallel spins. The list leaves out further states, from 0.0 up.", "The electrons with a U may settle in several states, and this is the lowest that a search found in this cell."]}}